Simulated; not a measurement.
{"formula": "Ag4Zn3Al2", "space_group": "P-1", "property": "orbital make-up of the electronic states", "method": {"name": "r²SCAN, with Löwdin's projections of the states", "program": "our DFT code", "known_error": "In our tests on 61 crystals, our DFT code and VASP agreed within 0.05 eV on a centre and 1 point on a share nine times in ten, but another choice of orbitals often changes a share by 10 to 60% of itself, and typically moves a centre by 0.1 eV, or by 0.3 for an early metal's d and 0.7 for a metal's p."}, "notes": ["Our DFT code projects the states on free atoms' orbitals, made orthogonal by Löwdin's method, and our own script averages over energy, so counts and shares are approximate.", "A shell's centre is the mean energy of the middle 80% of its filled states, over all its element's atoms, and its marks are the means around their 10% and 90% points. Its count includes its share of the bonds, so a formally empty shell has one too.", "In our tests against measurement (in arXiv:1505.05245 and arXiv:2007.11150), r²SCAN put the d states of Zn and Cd 1.6 to 3.2 eV too high.", "Energies are from the Fermi level, and states are counted down to −12 eV, or −17 for Zn 3d and Al 3p. A shell may have gaps between its marks, so its centre is a mean and needn't be a level. Weight in a distant band can pull a mark far out, and the centre too.", "Densities of states are of both spins, and are converged to about 5%, except beside narrow peaks and in dips. Those at the Fermi level are averaged over about 0.1 eV, so beside a steep edge they take in its tail."], "caution": "Some of these results are doubtful; see the notes after them.", "values": {"filled_shells": {"Ag 4d": {"electrons_per_atom": 9.8, "centre_eV": -5.63, "lower_mark_eV": -7.0, "upper_mark_eV": -4.3}, "Zn 3d": {"electrons_per_atom": 10.0, "centre_eV": -7.97, "lower_mark_eV": -8.3, "upper_mark_eV": -7.2}, "Al 3p": {"electrons_per_atom": 3.0, "centre_eV": -3.94, "lower_mark_eV": -8.0, "upper_mark_eV": -0.8}}, "states_at_the_fermi_level_per_eV_per_atom": 0.21, "mean_states_per_eV_per_atom_in_ranges_from_the_fermi_level": {"−1.5 to 0 eV": 0.26, "−0.3 to 0 eV": 0.22, "0 to 0.3 eV": 0.2, "0 to 1.5 eV": 0.23}, "shares_at_the_fermi_level_percent": {"Al 3p": 33, "Ag 4d": 8, "Zn 3d": 1, "the rest": 59}, "states_at_the_fermi_level_per_eV_per_atom_of_its_element": {"Ag 4d": 0.037, "Zn 3d": 0.006, "Al 3p": 0.31}}, "structure": {"cell": {"a": 4.895, "b": 4.937, "c": 6.978, "alpha": 82.3, "beta": 75.71, "gamma": 59.78}, "sites": [["Ag", "2i", 0.1369, 0.3072, 0.6588], ["Ag", "2i", 0.3396, 0.3295, 0.0039], ["Zn", "1a", 0, 0, 0], ["Zn", "2i", 0.208, 0.0049, 0.3327], ["Al", "2i", 0.4447, 0.6577, 0.6716]], "relaxed_in": "r²SCAN", "starting_structure": "a calculated one from the Alexandria database"}, "ground_state": {"method": "r²SCAN", "program": "our DFT code", "energy_above_hull_meV_per_atom": 12, "magnetic_order": "none"}, "notes_on_the_results": {"notes": ["Within 1.5 eV of the Fermi level the density of states, per eV and atom and averaged over about 0.1 eV, is highest (0.31) at −1.20 eV. Within 1.5 eV of the Fermi level it is lowest (0.18) at +0.35 eV.", "The rest of the states lies in shells that aren't named, such as most elements' outer s, or in no orbital, as between the atoms. At the Fermi level it is so large that the named shells are a poor description. Most metals' empty p shells aren't projected on, so their neighbours' counts and shares take in part of that weight."]}, "run_times": {"this_property": ["Our DFT code, r²SCAN single point with density of states (9 atoms, 432 k-points, 2,560-point k-mesh for the density of states): 60 s on 16 vCPUs (AMD EPYC)."]}}